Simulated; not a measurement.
{"material": "amorphous In₆₀Mg₂₉Ga₁₁ oxide", "family": "amorphous oxide semiconductors", "design": {"base": "In", "second": "Mg", "second_percent": 29, "third": "Ga", "third_percent": 11, "fourth": null, "fourth_percent": 0}, "nominal_atomic_percent": {"Ga": 4.67, "In": 25.48, "Mg": 12.31, "O": 57.54}, "method": "One cell of this glass, which learned potentials quenched from the melt and DFT then relaxed. One cell's values scatter about the glass's. Springs kept the hot anions from pairing. So fast a quench leaves more disorder than a real glass has, and the composition may really crystallise or unmix. VASP then calculated the cells in r²SCAN+rVV10 at one k-point, without spin. A cell counts as relaxed if no force is over 0.15 eV/Å. A learned potential proposes how the ions follow a strain or a field, and directions in which it slides are pinned. That can leave one cell's modulus a fifth too high. The moduli are Voigt's averages, an upper bound. Neighbours are counted within 1.32 times the cation's usual distance to its three nearest anions, and their means are over the cations. The mean bond length averages each kind of bond's median. The formation energy is from the elements' crystals and molecules, whose runs had their own cutoff and k-meshes, with no correction. The electrons' responses are plain r²SCAN's. ε∞ is from our DFT code, by perturbation theory on a 3×3×3 mesh, with the cells as VASP had relaxed them. The ions' part of κ is VASP's, with Born charges from a finite field at one k-point. The spectrum is VASP's, of independent electrons on a 3×3×3 mesh, with the empty bands raised by HSE06's shift. Tauc's line is fitted where α is 30,000 to 200,000 per cm, and no gap is given where it ends well below the cells' lowest transitions. The index is at 633 nm, from our DFT code's ε∞, with that spectrum's dispersion.", "check_against_measurements": {"summary": "Against measurements on dense films and bulk glasses of oxides and oxynitrides, this method's mean error, and its root-mean-square error in a change, were: density 1% low and 5% (45 cases); Young's modulus 18% low and 21% (29 cases); index 1% high and 3% (34 cases); dielectric constant κ 3% low and 37% (76 cases); Tauc gap 13% low and 23% (31 cases, and 1 with no value). Over amorphous materials of all sorts, they were 1% high and 2% for 50 bond lengths, and 1% high and 13% for 53 coordination numbers. No formation energy or thermal conductivity was compared. Those cases had ε∞ from VASP's finite field at one k-point, so the index and κ with our DFT code's ε∞ haven't been compared with measurements.", "properties": {"density": {"bar": "met", "least_change_taken_as_resolved": "12%"}, "Young's modulus": {"bar": "missed, with an error in a change of 21% (23% among films), against a bar of 11% and 64% for predicting no change", "least_change_taken_as_resolved": "26%"}, "refractive index": {"bar": "missed, with an error in a change of 4.1% among films, against a bar of 3.5% and 19% for predicting no change", "least_change_taken_as_resolved": "7%"}, "dielectric constant κ": {"bar": "missed, with an error in a change of 37% (45% among films), against a bar of 15% and 90% for predicting no change", "least_change_taken_as_resolved": "57%"}, "mean bond length": {"bar": "missed, with an error in a change of 2.7% among films, against a bar of 2% and 22% for predicting no change", "least_change_taken_as_resolved": "4%"}, "mean coordination number": {"bar": "missed, with an error in a change of 13% (15% among films), against a bar of 10% and 69% for predicting no change", "least_change_taken_as_resolved": "17%"}}}, "atoms_in_the_cell": {"Ga": 4, "In": 26, "Mg": 13, "O": 58}, "density_g_per_cm3": 5.7, "youngs_modulus_gpa": 110.775, "mean_coordination": 5.07, "mean_bond_length_angstrom": 2.09, "formation_energy_ev_per_atom": -2.075, "static_dielectric_constant": 14.487, "refractive_index": 2.049, "bulk_modulus_gpa": 101.333, "shear_modulus_gpa": 42.03, "electronic_dielectric_constant": 3.982, "hse06_gap_between_levels_at_gamma_ev": 2.392, "failures": [], "structure_from_the_learned_potential": {"cubic_cell_side_angstrom": 10.975, "positions_angstrom": {"Ga": [[10.29, 10.479, 9.056], [3.47, 1.763, 7.045], [10.96, 5.172, 9.573], [4.649, 6.333, 6.704]], "In": [[10.395, 8.775, 3.937], [3.339, 4.15, 9.193], [8.785, 2.716, 9.538], [6.843, 8.712, 3.408], [10.47, 7.684, 7.69], [4.732, 9.661, 6.592], [5.79, 10.684, 1.1], [3.329, 2.582, 1.649], [9.725, 4.156, 6.738], [2.147, 5.724, 0.974], [7.899, 6.118, 1.696], [5.644, 8.369, 9.538], [1.283, 10.17, 6.421], [10.229, 3.251, 1.357], [6.639, 2.976, 1.751], [1.073, 0.062, 2.026], [2.941, 0.264, 9.66], [8.909, 0.22, 1.007], [3.493, 8.485, 1.055], [1.798, 6.233, 6.103], [6.454, 3.774, 7.587], [8.143, 9.44, 6.459], [10.509, 7.947, 0.477], [1.237, 2.68, 4.626], [10.684, 5.591, 3.589], [4.828, 5.68, 3.344]], "Mg": [[8.621, 1.484, 6.884], [7.767, 6.576, 5.528], [2.78, 7.099, 8.865], [8.408, 3.599, 4.328], [8.189, 6.39, 9.161], [6.727, 0.524, 4.347], [5.376, 5.619, 10.781], [9.8, 0.853, 4.139], [0.591, 1.946, 9.182], [2.736, 8.089, 3.925], [7.179, 0.075, 8.963], [5.129, 2.691, 4.702], [3.132, 0.119, 4.182]], "O": [[9.665, 7.122, 2.285], [8.268, 2.405, 0.593], [8.915, 4.404, 2.505], [8.407, 7.408, 7.396], [5.43, 8.814, 1.909], [1.573, 7.88, 7.457], [6.24, 5.611, 6.357], [6.72, 6.578, 3.549], [6.4, 9.593, 8.02], [7.198, 1.904, 8.462], [10.775, 3.479, 10.302], [4.199, 3.728, 3.329], [3.754, 6.647, 5.069], [1.023, 4.637, 5.107], [4.316, 9.915, 10.57], [8.382, 0.311, 5.338], [4.43, 7.859, 7.767], [10.179, 2.406, 7.832], [2.077, 1.117, 0.379], [3.529, 4.225, 0.399], [7.42, 10.695, 2.615], [10.104, 0.857, 10.271], [3.967, 0.182, 7.85], [5.355, 4.522, 9.199], [10.26, 8.731, 9.525], [2.534, 2.327, 8.674], [8.356, 4.552, 8.575], [2.689, 9.736, 2.601], [10.285, 1.368, 2.23], [1.067, 10.912, 8.479], [6.923, 6.957, 10.532], [4.649, 3.042, 6.585], [4.837, 0.776, 4.754], [10.375, 9.703, 1.654], [1.567, 7.721, 0.516], [10.941, 5.57, 7.739], [8.867, 10.762, 7.973], [3.343, 6.78, 2.392], [9.217, 5.364, 5.08], [6.171, 4.961, 1.45], [6.893, 2.5, 3.713], [0.897, 7.301, 4.278], [7.364, 10.45, 10.766], [8.526, 8.276, 4.601], [10.163, 2.633, 4.789], [2.203, 1.622, 3.112], [1.766, 5.542, 9.831], [0.804, 4.53, 2.084], [2.972, 9.497, 5.393], [2.115, 1.24, 5.882], [6.271, 9.424, 5.264], [5.141, 1.657, 1.139], [4.096, 7.12, 10.423], [7.884, 3.19, 6.168], [9.737, 6.201, 10.482], [0.398, 10.614, 4.169], [3.189, 5.508, 7.547], [10.432, 9.204, 6.252]]}}, "structure_relaxed_by_dft": {"cubic_cell_side_angstrom": 10.951, "positions_angstrom": {"Ga": [[10.264, 10.452, 9.031], [3.467, 1.762, 7.017], [10.923, 5.16, 9.545], [4.649, 6.32, 6.693]], "In": [[10.374, 8.75, 3.918], [3.333, 4.155, 9.163], [8.77, 2.697, 9.52], [6.843, 8.673, 3.388], [10.441, 7.667, 7.667], [4.726, 9.647, 6.566], [5.756, 10.646, 1.105], [3.285, 2.594, 1.631], [9.739, 4.129, 6.7], [2.14, 5.712, 0.967], [7.902, 6.092, 1.673], [5.642, 8.356, 9.52], [1.282, 10.147, 6.406], [10.207, 3.234, 1.356], [6.583, 2.955, 1.739], [1.068, 0.06, 2.017], [2.941, 0.274, 9.64], [8.875, 0.223, 1.013], [3.474, 8.465, 1.048], [1.797, 6.236, 6.086], [6.457, 3.783, 7.572], [8.119, 9.414, 6.448], [10.477, 7.933, 0.482], [1.247, 2.678, 4.6], [10.674, 5.565, 3.58], [4.825, 5.667, 3.339]], "Mg": [[8.597, 1.482, 6.865], [7.76, 6.558, 5.504], [2.773, 7.102, 8.843], [8.386, 3.594, 4.307], [8.162, 6.372, 9.144], [6.701, 0.512, 4.337], [5.352, 5.606, 10.768], [9.784, 0.851, 4.135], [0.602, 1.936, 9.171], [2.745, 8.071, 3.912], [7.149, 0.081, 8.953], [5.126, 2.7, 4.702], [3.128, 0.122, 4.174]], "O": [[9.658, 7.109, 2.294], [8.234, 2.4, 0.599], [8.922, 4.403, 2.507], [8.376, 7.381, 7.382], [5.403, 8.777, 1.92], [1.569, 7.888, 7.445], [6.239, 5.59, 6.327], [6.729, 6.544, 3.536], [6.389, 9.58, 7.992], [7.16, 1.909, 8.453], [10.756, 3.464, 10.28], [4.2, 3.709, 3.311], [3.76, 6.643, 5.05], [1.032, 4.625, 5.109], [4.306, 9.892, 10.539], [8.36, 0.311, 5.321], [4.428, 7.849, 7.758], [10.167, 2.386, 7.812], [2.049, 1.123, 0.369], [3.54, 4.229, 0.39], [7.388, 10.67, 2.602], [10.067, 0.855, 10.259], [3.951, 0.175, 7.831], [5.352, 4.538, 9.168], [10.224, 8.698, 9.507], [2.536, 2.323, 8.66], [8.367, 4.538, 8.566], [2.692, 9.723, 2.593], [10.26, 1.362, 2.234], [1.073, 10.887, 8.472], [6.91, 6.945, 10.526], [4.634, 3.069, 6.575], [4.821, 0.784, 4.807], [10.338, 9.685, 1.65], [1.553, 7.715, 0.522], [10.927, 5.564, 7.706], [8.835, 10.753, 7.957], [3.335, 6.758, 2.384], [9.211, 5.355, 5.068], [6.168, 4.946, 1.444], [6.872, 2.485, 3.701], [0.902, 7.284, 4.272], [7.334, 10.404, 10.745], [8.511, 8.254, 4.595], [10.146, 2.638, 4.773], [2.208, 1.611, 3.103], [1.754, 5.544, 9.81], [0.837, 4.481, 2.09], [2.968, 9.474, 5.372], [2.096, 1.237, 5.868], [6.252, 9.398, 5.229], [5.087, 1.635, 1.132], [4.082, 7.102, 10.402], [7.87, 3.179, 6.147], [9.697, 6.176, 10.489], [0.401, 10.588, 4.161], [3.172, 5.506, 7.529], [10.399, 9.191, 6.244]]}}, "run_times": ["r²SCAN response to a field in our DFT code, 4 runs (99 to 101 atoms): 26 to 34 s each on one H100."]}